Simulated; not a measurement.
{"formula": "NaInS2", "space_group": "R-3m", "property": "dielectric response", "method": {"name": "r²SCAN perturbation theory, at 0 K", "program": "dft", "known_error": "In our tests against measurements, in r²SCAN, electronic permittivities of main-group and closed-shell compounds were typically 4% too high (65 crystals), and static ones under 20 were 4% off (85, mostly measured at room temperature)."}, "notes": ["The indices and the reflectance, at normal incidence, hold well below the gap and above the vibrations, and the polarisability is by Clausius and Mossotti's relation. A single permittivity is a mean over directions, and the single index and the reflectance follow from the mean electronic permittivity. The principal indices are listed lowest first, and the birefringence is their spread.", "Tensors have x along a and y in the plane of a and b, and a Born tensor is that of the atom at its site's listed position, with a row for each direction of the field.", "The listed frequencies are harmonic, at Γ and transverse, with each degenerate set given once. Stability away from Γ wasn't calculated.", "The remaining notes are on the crystal's structure and ground state.", "The gap in r²SCAN is typically 20 to 30% too narrow, by our tests."], "caution": "Some of these results are doubtful; see the notes after them.", "structure": {"cell": {"a": 3.822, "c": 19.915}, "sites": [["Na", "3a", 0, 0, 0], ["In", "3b", 0, 0, 0.5], ["S", "6c", 0, 0, 0.24]], "relaxed_in": "r²SCAN", "starting_structure": "a measured one from the Crystallography Open Database"}, "values": {"static_permittivity": 13.8, "electronic_permittivity": 5.34, "ionic_permittivity": 8.42, "refractive_index": 2.31, "principal_refractive_indices": [2.091, 2.414, 2.414], "birefringence": 0.323, "reflectance_below_the_gap": 0.157, "electronic_polarisability_Å3_per_formula_unit": 11.9, "static_permittivity_tensor": [[16.0, 0, 0], [0, 16.0, 0], [0, 0, 9.26]], "electronic_permittivity_tensor": [[5.83, 0, 0], [0, 5.83, 0], [0, 0, 4.37]], "born_charges_e": [{"site": "Na", "mean": 1.29, "tensor": [[1.08, 0, 0], [0, 1.08, 0], [0, 0, 1.7]]}, {"site": "In", "mean": 3.24, "tensor": [[3.96, 0, 0], [0, 3.96, 0], [0, 0, 1.82]]}, {"site": "S", "mean": -2.26, "tensor": [[-2.52, 0, 0], [0, -2.52, 0], [0, 0, -1.76]]}], "infrared_active_frequencies_cm-1": [124, 183, 184, 261], "permittivity_that_each_adds": [0.07, 1.25, 6.71, 0.38], "other_optical_frequencies_cm-1": [167, 292], "highest_polar_longitudinal_frequency_cm-1": 316}, "measured": ["Measured on NaInS2 (rhombohedral layered, R-3m): highest zone-centre phonon 293 cm⁻¹ (film, 300 K, Raman)."], "ground_state": {"method": "r²SCAN", "program": "dft", "energy_above_hull_meV_per_atom": 0, "magnetic_order": "none"}, "notes_on_the_results": {"notes": ["The k-mesh may be coarse for the vibrations. It wasn't refined further, since a small error in their forces would change the static permittivity by under 4%.", "Of the 8.42 that the ions add to the mean permittivity, 6.71 comes from the vibration at 184 cm⁻¹ (kinetic energy 67% S, 20% In and 13% Na) and 1.25 from that at 183 cm⁻¹ (85% Na and 13% S). The polar vibrations' mean frequency, weighted by what each adds and taken over inverse squares, is 186 cm⁻¹.", "The lowest optical vibration's kinetic energy is 76% Na and 23% In, and the highest one's 100% S.", "The structure's symmetry forbids piezoelectricity.", "The remaining notes are on the crystal's structure and ground state.", "Learned potentials relaxed some other structures of this formula and put them higher, and DFT didn't calculate them, so one may still be lower."]}, "run_times": {"this_property": ["r²SCAN DFPT Γ-point phonons, permittivity and Born charges with their ground state (4 atoms, 196 k-points, further k-points of its own for the field's response): 61 s on 4 vCPUs (Intel Xeon Platinum 8375C)."]}}